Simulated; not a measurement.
{"formula": "Ba2CaAl2Sb4", "space_group": "C2/m", "property": "Mössbauer parameters", "of": {"nucleus": "121Sb"}, "method": {"name": "r²SCAN+rVV10", "program": "dft", "known_error": "In our tests its isomer shifts missed 16 measured ones by 0.5 mm/s on average, and its quadrupole couplings missed 83 measured ones of various elements, three of them Sb's, by 10% in the median."}, "notes": ["The parameters are for atoms at rest. Velocities are for the γ ray of 37.13 keV. The coupling is eQVzz, for the ground level's tabulated quadrupole moment Q of −543 mb (Stone, IAEA, INDC(NDS)-0833, 2021). A site's number counts its element's sites in the structure's order.", "The isomer shift is against InSb, from the density at the nucleus by a straight line that is fitted to the measured shifts of 16 sites. In our tests that line put InSb itself at +0.47 mm/s, and not at zero. How well it ranks similar crystals hasn't been tested.", "Spin–orbit coupling is left out, which can move the gradients at and beside Sb. In our tests it moved some heavy elements' by next to nothing, and Bi's in Bi₂Se₃ by over half."], "caution": "The crystal's structure or ground state is in some doubt; see the notes after the results.", "values": {"sites": {"Sb1": {"isomer_shift_mm_per_s": 0.8, "quadrupole_coupling_mm_per_s": 3.88, "Vzz_1e21_V_per_m2": -8.85, "asymmetry": 0.79, "Vzz_axis": "at 65° to its shortest bond (to Al)"}, "Sb2": {"isomer_shift_mm_per_s": 0.99, "quadrupole_coupling_mm_per_s": -9.0, "Vzz_1e21_V_per_m2": 20.5, "asymmetry": 0.12, "Vzz_axis": "towards a neighbouring Al"}}, "mean_isomer_shift_mm_per_s": 0.89}, "structure": {"cell": {"a": 16.791, "b": 4.419, "c": 8.254, "beta": 109.37}, "sites": [["Ba", "4i", 0.1247, 0, 0.5513], ["Ca", "2a", 0, 0, 0], ["Al", "4i", 0.3312, 0, 0.0232], ["Sb", "4i", 0.2098, 0, 0.189], ["Sb", "4i", 0.4807, 0, 0.2566]], "relaxed_in": "r²SCAN+rVV10", "starting_structure": "a calculated one from the Alexandria database"}, "ground_state": {"method": "r²SCAN+rVV10", "program": "dft", "energy_above_hull_meV_per_atom": 3, "magnetic_order": "none"}, "notes_on_the_results": {"notes": ["By Löwdin's projections, Sb1's valence shell holds 1.51 s and 3.80 p electrons, of which the p orbital along the axis of Vzz holds 1.34 electrons, and the two across it 1.23 each on average; Sb2's valence shell holds 1.50 s and 3.93 p electrons, of which the p orbital along the axis of Vzz holds 1.14 electrons, and the two across it 1.40 each on average. These counts move charge from anions to cations, so they compare only between sites with like neighbours, and to about 0.03 electron. In our tests such counts followed large changes of a gradient, but not always those of about 10%. In a few test crystals an s electron was worth about −19 mm/s of shift, and a p electron +1.", "The remaining notes are on the crystal's structure and ground state.", "In r²SCAN+rVV10, a gap as narrow as this crystal's is often half the real one, or less."]}, "run_times": {"this_property": ["r²SCAN+rVV10 single point with electric field gradients (9 atoms, 144 k-points): 20 s on 4 vCPUs (AMD EPYC).", "r²SCAN+rVV10 single point (9 atoms, 144 k-points): 29 s on 4 vCPUs (AMD EPYC).", "Together these used 3.3 vCPU-minutes."]}}